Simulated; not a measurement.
{"formula": "Cs2HgH2Br6", "space_group": "C2/m", "property": "effective masses", "method": {"name": "r²SCAN+rVV10 without spin–orbit coupling or phonons, as the bare bands' conductivity masses, averaged over each edge's carriers at 300 K", "program": "The DFT code and BoltzTraP2 26.3.1", "known_error": "In our tests against HSE06 with spin–orbit coupling, r²SCAN's mean masses were 8% off for the electrons of 12 semiconductors and 13% off for the holes of nine, which were mostly too light."}, "notes": ["A carrier's mass is the harmonic mean over directions.", "The distance to the next band is the least at one k-point, among the states within 0.1 eV of the edge.", "Spin–orbit coupling on its heavy atoms can change the masses markedly.", "Coordinates of k are in the reciprocal axes of the conventional cell.", "The remaining notes are on the crystal's structure and ground state.", "The gap of a halide in r²SCAN+rVV10 is typically 25 to 35% too narrow, by our tests."], "caution": "The crystal's structure or ground state is in some doubt; see the notes after the results.", "values": {"electron_mass_mₑ": 0.5, "electron_masses_by_direction_mₑ": {"along b": 0.35, "at 10° from the normal to the ab plane": 0.56, "at 10° from a": 0.7}, "electron_density_of_states_mass_mₑ": 0.5, "effective_density_of_conduction_states_at_300_K_per_cm3": 8.8e+18, "conduction_bottom_at": "Γ", "distance_to_the_next_conduction_band_eV": 1.9, "hole_mass_mₑ": 1.6, "hole_masses_by_direction_mₑ": {"along b": 0.64, "at 5° from c": 3.2, "at 5° from the normal to the bc plane": 32}, "hole_density_of_states_mass_mₑ": 2.9, "effective_density_of_valence_states_at_300_K_per_cm3": 1.2e+20, "valence_top_at": "zone-boundary point k = (0, 0, 0.5)", "distance_to_the_next_valence_band_eV": 0.58}, "structure": {"cell": {"a": 12.713, "b": 7.846, "c": 8.773, "beta": 128.35}, "sites": [["Cs", "4i", 0.2441, 0, 0.7389], ["Hg", "2a", 0, 0, 0], ["H", "4i", 0.3879, 0, 0.2711], ["Br", "4i", 0.3048, 0, 0.3315], ["Br", "8j", -0.0109, 0.241, 0.2114]], "relaxed_in": "r²SCAN+rVV10", "starting_structure": "a calculated one from the Alexandria database"}, "ground_state": {"method": "r²SCAN+rVV10", "program": "dft", "energy_above_hull_meV_per_atom": 48, "magnetic_order": "none"}, "notes_on_the_results": {"notes": ["The remaining notes are on the crystal's structure and ground state.", "The crystal's relaxation moved far from the starting structure."]}, "run_times": {"this_property": ["r²SCAN+rVV10 single point with band energies, 6 runs (11 atoms, 3×3×3 k-mesh): from 11 s (bands at 48 k-points) to 22 s (bands at 287 k-points) on 16 vCPUs (Intel Xeon), summing to 92 s.", "BoltzTraP2, band interpolation and Boltzmann transport (11 atoms, 2 bands, 669 irreducible k-points): 18 s on 4 vCPUs (AMD EPYC).", "Together these used 26 vCPU-minutes."]}}